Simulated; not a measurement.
{"formula": "Ta2Nb2Ru", "space_group": "I4/mmm", "property": "orbital make-up of the electronic states", "method": {"name": "r²SCAN, with Löwdin's projections of the states", "program": "our DFT code", "known_error": "In our tests on 61 crystals, our DFT code and VASP agreed within 0.05 eV on a centre and 1 point on a share nine times in ten, but another choice of orbitals often changes a share by 10 to 60% of itself, and typically moves a centre by 0.1 eV, or by 0.3 for an early metal's d and 0.7 for a metal's p."}, "notes": ["Our DFT code projects the states on free atoms' orbitals, made orthogonal by Löwdin's method, and our own script averages over energy, so counts and shares are approximate.", "A shell's centre is the mean energy of the middle 80% of its filled states, over all its element's atoms, and its marks are the means around their 10% and 90% points. Its count includes its share of the bonds, so a formally empty shell has one too.", "Energies are from the Fermi level, and states are counted down to −12 eV, or −17 for Ta 5d and Nb 4d. A shell may have gaps between its marks, so its centre is a mean and needn't be a level. Weight in a distant band can pull a mark far out, and the centre too.", "Densities of states are of both spins, and are converged to about 5%, except beside narrow peaks and in dips. Those at the Fermi level are averaged over about 0.1 eV, so beside a steep edge they take in its tail.", "The rest of the states lies in shells that aren't named, such as most elements' outer s, or in no orbital, as between the atoms. Most metals' empty p shells aren't projected on, so their neighbours' counts and shares take in part of that weight.", "These states are calculated without spin–orbit coupling, which would split Ta 5d."], "structure": {"cell": {"a": 3.216, "c": 16.413}, "sites": [["Ta", "4e", 0, 0, 0.4036], ["Nb", "4e", 0, 0, 0.2004], ["Ru", "2a", 0, 0, 0]], "relaxed_in": "r²SCAN", "starting_structure": "a calculated one from the Alexandria database"}, "values": {"filled_shells": {"Ta 5d": {"electrons_per_atom": 3.8, "centre_eV": -2.5, "lower_mark_eV": -4.6, "upper_mark_eV": -0.7}, "Nb 4d": {"electrons_per_atom": 4.3, "centre_eV": -1.87, "lower_mark_eV": -3.8, "upper_mark_eV": -0.5}, "Ru 4d": {"electrons_per_atom": 7.3, "centre_eV": -3.19, "lower_mark_eV": -4.8, "upper_mark_eV": -1.4}}, "states_at_the_fermi_level_per_eV_per_atom": 0.56, "mean_states_per_eV_per_atom_in_ranges_from_the_fermi_level": {"−1.5 to 0 eV": 1.01, "−0.3 to 0 eV": 0.61, "0 to 0.3 eV": 0.58, "0 to 1.5 eV": 0.84}, "shares_at_the_fermi_level_percent": {"Nb 4d": 41, "Ta 5d": 29, "Ru 4d": 13, "the rest": 16}, "states_at_the_fermi_level_per_eV_per_atom_of_its_element": {"Ta 5d": 0.41, "Nb 4d": 0.57, "Ru 4d": 0.37}}, "ground_state": {"method": "r²SCAN", "program": "our DFT code", "energy_above_hull_meV_per_atom": 0, "magnetic_order": "none"}, "notes_on_the_results": {"notes": ["Within 1.5 eV of the Fermi level the density of states, per eV and atom and averaged over about 0.1 eV, is highest (1.55) at +1.30 eV. Within 1.5 eV of the Fermi level it is lowest (0.43) at +0.40 eV."]}, "run_times": {"this_property": ["Our DFT code, r²SCAN single point with density of states (5 atoms, 11×11×11 k-mesh, 21×21×21 k-mesh for the density of states): 17 s on 16 vCPUs (AMD EPYC)."]}}